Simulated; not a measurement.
{"formula": "RbZr2(PO4)3", "space_group": "R-3c", "property": "doping limits", "method": {"name": "r²SCAN supercells of the charged native defects, at one k-point, corrected for their size, and set against HSE06's band edges", "program": "VASP 6.6.1, with our DFT code for the band edges and the permittivity, and pydefect 0.10.1 for the correction", "known_error": "Where two crystals' limits differed by 0.75 eV or more, the one with the lower value had reached the higher measured carrier density in 26 of 26 p-type pairs, mostly against three oxides, and 36 of 47 n-type ones, and in wide gaps the limits can be too hopeful by 0.7 eV or more."}, "notes": ["The limits are from vacancies of Rb, Zr, P and O; the vacancy of a whole PO₄ ion; interstitial Rb, Zr, P and O; the antisites O on Rb, O on Zr, O on P, Rb on O, Zr on O, Zr on Rb, P on O, P on Zr and Zr on P. Net charges are in brackets, with any spin. With its electrons paired, each is taken at its usual charges, or, if it has none, at growing charges of both signs, up to one that is too great for it, and beyond 4 only as far as its ions' full charges lead. Unpaired electrons are tried where one of those states has a level for them. A listed state needn't be the defect's stable one anywhere in the gap, and at a high charge may include carriers that the host traps beside it. No molecular ion was calculated as an interstitial. The supercell has 108 atoms, and its images lie 9.6 Å apart. There, at one mean-value k-point, away from Γ, VASP relaxed 138 defect structures with PBEsol, and then, with r²SCAN, each defect's best at each charge that it held. A relaxation stops, often at its first step in the second functional, once it is predicted to gain under 4 meV more in the first or 8 meV in the second, and that gain is counted. One that runs out of steps may have up to 50 meV left. The size correction (after Kumagai and Oba) uses a static permittivity of 9.5 to 9.7 by axis.", "A limit is the Fermi level at which the first of these native defects costs nothing, and says nothing of whether a dopant dissolves or is shallow.", "Aligned by the mean electrostatic potential, HSE06's valence-band top lies 0.81 eV below r²SCAN's, and its conduction-band bottom 0.38 eV above r²SCAN's, whose gap is 5.13 eV with the supercell's settings. HSE06 can make a gap this wide too narrow, and both limits too hopeful. In our tests the limits were up to 0.7 eV too hopeful in main-group oxides and nitrides, and the gaps fell shortest in salts, while those of titanates and a tantalate were about right. The chemical potentials are bounded by the crystal's competing phases, calculated in our DFT code with r²SCAN at 0 K, and by O₂ at 1000 K and 1 bar, with free energies from CODATA and the NIST-JANAF tables. Any lower form of its own formula is ignored.", "The remaining notes are on the crystal's structure and ground state.", "The gap in r²SCAN is typically 20 to 30% too narrow, by our tests."], "structure": {"cell": {"a": 8.707, "c": 24.529}, "sites": [["Rb", "6b", 0, 0, 0], ["Zr", "12c", 0, 0, 0.1511], ["P", "18e", 0.2848, 0, 0.25], ["O", "36f", 0.0262, 0.2017, 0.9004], ["O", "36f", 0.0548, 0.2143, 0.2009]], "relaxed_in": "r²SCAN", "starting_structure": "a calculated one from the Materials Cloud three-dimensional crystals database, as copied in the data set Massive Atomic Diversity"}, "values": {"host_band_gap_eV": 6.33, "p_type_limit_above_valence_band_eV": 0.98, "n_type_limit_below_conduction_band_eV": 1.15, "growth_for_these_limits": "the best for each doping"}, "ground_state": {"method": "r²SCAN", "program": "our DFT code", "energy_above_hull_meV_per_atom": 0, "magnetic_order": "none"}, "notes_on_the_results": {"notes": ["p-type limit: 0.98 eV, counted from the valence-band top into the gap. With the Fermi level there, the O vacancy (2+) and interstitial Zr (4+) cost nothing. This is in the growth that favours p-type doping most, with chemical potentials, counted from the elements at 0 K, of −4.21 eV for Rb, −9.46 eV for Zr, −5.72 eV for P and −1.10 eV for O, in equilibrium with O₂ gas at 1000 K and 1 bar and solid ZrP₂O₇ (structure by analogy).", "In that growth, with the Fermi level at the valence-band top, the formation energies, in the order in which the donors would pin it, are −1.97 eV for the O vacancy (2+), −3.94 eV for interstitial Zr (4+), −2.85 eV for Zr on Rb (3+), −2.15 eV for the PO₄ vacancy (3+), −1.74 eV for Rb on O (3+), −2.90 eV for Zr on O (6+), −1.06 eV for interstitial Zr (3+, spin 1/2), −1.08 eV for Zr on O (5+, spin 1/2), 0.09 eV for Zr on O (4+), 0.10 eV for interstitial Rb (+), 0.71 eV for interstitial P (3+), 1.47 eV for P on O (5+), 0.77 eV for Zr on Rb (2+, spin 1/2), 2.57 eV for P on O (4+, spin 1/2), 1.73 eV for Rb on O (2+, spin 1/2), 2.72 eV for Zr on O (3+, spin 1/2), 2.26 eV for the PO₄ vacancy (2+, spin 1/2), 4.37 eV for P on O (3+), 3.39 eV for interstitial P (2+, spin 1/2), 6.32 eV for P on O (2+, spin 1/2), 3.22 eV for P on Zr (+), 3.26 eV for the O vacancy (+, spin 1/2), 7.27 eV for Zr on O (2+), 3.88 eV for O on Rb (+), 8.09 eV for O on P (2+, spin 1/2), 4.14 eV for Rb on O (+), 8.80 eV for O on Zr (2+, spin 2), 8.22 eV for P on O (+), 8.72 eV for O on P (+), 9.79 eV for O on Zr (+, spin 1/2) and 11.69 eV for Zr on O (+, spin 1/2). For a lower form of P on O (5+) there is only a rough estimate from PBEsol, by which it would pin the Fermi level later. Around the O vacancy (2+), one P atom nearby moves 1.1 Å away from the site, and then has 4 O at 1.49 to 1.69 Å.", "n-type limit: 1.15 eV, counted from the conduction-band bottom into the gap. With the Fermi level there, the Rb vacancy (−) costs nothing. This is in the growth that favours n-type doping most, with chemical potentials, counted from the elements at 0 K, of −1.70 eV for Rb, −3.92 eV for Zr, −0.04 eV for P and −3.65 eV for O, in equilibrium with solid Rb₂Zr(PO₄)₂ from OQMD, solid ZrO₂ from the Materials Project and solid RbP₇ (structure by analogy). The limit depends on how stable solid Rb₂Zr(PO₄)₂ and solid RbP₇ really are, for which only a predicted structure was used.", "In that growth, with the Fermi level at the conduction-band bottom, the formation energies, in the order in which the acceptors would pin it, are −1.15 eV for the Rb vacancy (−), −0.51 eV for interstitial O (2−), −0.57 eV for the Zr vacancy (4−), −0.37 eV for the P vacancy (5−), 0.22 eV for O on Rb (3−), 0.19 eV for Zr on P (−), 0.32 eV for P on O (−), 2.56 eV for the P vacancy (4−, spin 1/2), 1.31 eV for O on Rb (2−, spin 1/2), 3.73 eV for O on P (5−), 2.93 eV for the Zr vacancy (3−, spin 1/2), 3.29 eV for Rb on O (3−), 5.27 eV for O on Zr (4−), 5.44 eV for O on P (4−, spin 1/2), 2.93 eV for Rb on O (2−, spin 1/2), 2.12 eV for interstitial O (−, spin 1/2), 7.24 eV for O on Zr (3−, spin 1/2), 7.87 eV for O on P (3−), 5.50 eV for Zr on O (2−), 4.70 eV for O on Rb (−), 10.33 eV for O on Zr (2−), 10.83 eV for O on P (2−, spin 1/2), 5.42 eV for Rb on O (−), 6.13 eV for Zr on O (−, spin 1/2), 14.29 eV for O on P (−, spin 1) and 14.59 eV for O on Zr (−, spin 1/2). Where a defect costs more at a greater charge, by these energies it never takes that charge with the Fermi level in the gap. For O on Zr (6−), O on P (7−) and O on P (6−) there is only a rough estimate from PBEsol, by which each would pin the Fermi level later. Around the Rb vacancy (−), its 12 nearest O (at first 2.95 to 3.54 Å away) move about 0.05 Å outwards.", "Interstitial P (5+), interstitial P (4+), O on Rb (3+), O on Rb (2+), O on Zr (4+), O on Zr (3+), O on P (3+), P on O (7+) and P on O (6+) are left out, since each doesn't hold that charge here, and takes electrons from the valence band or from distant atoms. Zr on O (4−), Zr on O (3−), P on O (3−) and P on O (2−) are left out, since each doesn't hold that charge here, and gives electrons to the conduction band or to distant atoms. Whether a defect holds a charge was tested only in PBEsol or r²SCAN, so a state that is left out might be held with the Fermi level between r²SCAN's band edge and HSE06's. One of the runs for each of O on Rb (3−) and O on Zr (6−) gave no usable energy, so a cheaper form may have been missed. A hole or an electron in a wide orbital that is made of a band's own states is taken to move with that band's edge from r²SCAN to HSE06. The formation energies above include that change, which is 0.76 eV for Rb on O (−)."]}, "run_times": {"this_property": ["Our DFT code, r²SCAN single point (36 atoms, 25 k-points): 17 s on 4 vCPUs (Intel Xeon).", "Our DFT code, HSE06 single point with band energies (36 atoms, 16 k-points, bands at 2 k-points): 89 s on 16 vCPUs (AMD EPYC).", "Our DFT code, r²SCAN single point with band energies (36 atoms, 50 k-points, bands at 4 k-points): 13 s on 16 vCPUs (Intel Xeon).", "Our DFT code, r²SCAN DFPT Γ-point phonons, permittivity and Born charges with their ground state (36 atoms, 25 k-points, further k-points of its own for the field's response): 81 s on 16 vCPUs (AMD EPYC).", "pydefect, finite-size charge corrections, 200 runs: 2 to 5 s each on 4 vCPUs, summing to 8.4 min.", "Its runs, timed or not, include those on the perfect crystal, and any on an element, but not those behind its hull of competing phases."]}}